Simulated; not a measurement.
{"formula": "Ba2Ru3O9(OH)", "space_group": "P2_12_12_1", "property": "relaxed structure and formation energy", "method": {"name": "r²SCAN", "program": "dft", "known_error": "On oxides and halides in our tests, it missed measured formation enthalpies by 0.07 eV per atom and volumes by 1% on average. Its competing phases and elements may have used any of our builds. Put on one zero, their energies agreed within 0.13 meV per atom in nine of ten, but about one magnetic run in fifty ended in another state."}, "notes": ["A learned potential took the relaxation's first steps, and DFT finished it. No distortion of lower symmetry was looked for, except any that an order of spins or orbitals brings, so the crystal may be unstable against one.", "The hull is built from a list of measured and predicted phases of these elements, in the same method. Most of those were relaxed by a learned potential and then loosely by DFT, which in a few left the potential's cell as it was.", "In our tests the cohesive energies of 22 transition metals missed by 0.4 eV per atom on average, and a compound carries its elements' errors in proportion.", "A label such as Ba1 counts that element's sites, in the structure's order.", "The formation energy is relative to bcc Ba, hcp Ru, O₂ molecules and H₂ molecules.", "Our list of phases has no other structure of this formula, so none was compared.", "The calculation leaves out spin–orbit coupling, which is strong on Ru, and can change or remove the moments, and with them the order and any gap.", "r²SCAN can choose the wrong magnetic order, or give one to a crystal that really has none."], "caution": "Some of these results are doubtful; see the notes after them.", "values": {"formation_energy_eV_per_atom": -1.723, "energy_above_hull_meV_per_atom": 0, "cohesive_energy_eV_per_atom": 5.08, "band_gap_eV": 0.56, "gap_is_direct": false, "least_direct_gap_eV": 0.62, "density_g_per_cm3": 5.72, "volume_Å3_per_atom": 13.4, "magnetic_order": "ferrimagnetic", "kind_of_order_is_decided_in_this_method": true, "net_moment_μB_per_formula_unit": 3.0, "dimensions_of_bonding": 3, "is_polar": false, "nearest_neighbours_Å": {"O–H": 0.97, "Ru–O": 1.81, "Ba–O": 2.69}, "neighbours": {"Ba1": "9 O at 2.72 to 2.90 Å [2 more O at 3.58 to 3.60 Å]", "Ba2": "10 O at 2.69 to 3.25 Å [1 more O at 3.50 Å]", "Ru1, Ru2 and Ru3": "6 O at 1.81 to 2.09 Å [RuO₆ octahedron, uneven bonds, angles 77 to 98°]", "O1, O2, O9 and O10": "2 Ru at 1.90 to 1.98 Å (128 to 136° apart) and 2 Ba at 2.80 to 3.02 Å", "O3": "1 Ru at 1.81 Å and 3 Ba (1 at 2.75, 1 at 2.81 and 1 at 3.25 Å)", "O4": "1 H at 0.97 Å, 1 Ru at 2.02 Å and 2 Ba at 2.75 and 2.93 Å", "O5 and O6": "2 Ru at 1.89 to 2.09 Å (97 to 99° apart) and 2 Ba at 2.72 to 2.88 Å", "O7 and O8": "2 Ru at 1.94 to 1.97 Å (99 to 101° apart) and 1 Ba at 2.69 to 2.77 Å", "H": "1 O at 0.97 Å, facing 1 O at 2.19 Å (O–H···O 138°)"}, "shortest_distances_of_other_pairs_Å": {"Ru–Ru": 2.96, "Ba–Ru": 3.57}, "lowest_mixture_of_other_formulas": [{"formula": "BaRu2O6", "space_group": "P-31m", "share_of_atoms": 0.75, "formation_energy_eV_per_atom": -1.666, "structure_is_by_analogy": true}, {"formula": "Ba(OH)2·H2O", "space_group": "Pmc2_1", "share_of_atoms": 0.125, "formation_energy_eV_per_atom": -1.62, "structure_is_from": "the Materials Project"}, {"formula": "Ba4Ru3O12", "space_group": "R-3m", "share_of_atoms": 0.099, "formation_energy_eV_per_atom": -2.063, "structure_is_from": "our own calculations"}, {"formula": "BaRuO3", "space_group": "P6_3/mmc", "share_of_atoms": 0.026, "formation_energy_eV_per_atom": -2.047, "structure_is_from": "the Materials Project"}], "energy_above_that_mixture_meV_per_atom": -14}, "structure": {"cell": {"a": 7.066, "b": 9.896, "c": 12.26}, "sites": [["Ba", "4a", 0.2222, 0.1298, 0.3885], ["Ba", "4a", 0.2276, 0.667, 0.6032], ["Ru", "4a", 0.0643, 0.0108, 0.6501], ["Ru", "4a", 0.0726, 0.4946, 0.3373], ["Ru", "4a", 0.246, 0.2594, 0.7471], ["O", "4a", 0.0075, 0.353, 0.7697], ["O", "4a", 0.0022, 0.8246, 0.2278], ["O", "4a", 0.0324, 0.9433, 0.5139], ["O", "4a", 0.0389, 0.4408, 0.4947], ["O", "4a", 0.131, 0.0998, 0.7999], ["O", "4a", 0.1317, 0.5703, 0.1933], ["O", "4a", 0.1646, 0.189, 0.607], ["O", "4a", 0.1671, 0.6704, 0.3866], ["O", "4a", 0.1783, 0.0644, 0.1596], ["O", "4a", 0.1823, 0.593, 0.841], ["H", "4a", 0.1384, 0.3809, 0.5195]], "relaxed_in": "r²SCAN", "before_relaxation": {"source": "a calculated one from the Materials Project", "space_group": "P2_12_12_1", "cell": {"a": 7.161, "b": 10.078, "c": 12.338}, "sites": [["Ba", "4a", 0.2225, 0.1283, 0.388], ["Ba", "4a", 0.2224, 0.6615, 0.6065], ["Ru", "4a", 0.0591, 0.0061, 0.6489], ["Ru", "4a", 0.0678, 0.4931, 0.3394], ["Ru", "4a", 0.2468, 0.2599, 0.7452], ["O", "4a", 0.0036, 0.3489, 0.7668], ["O", "4a", 0.0074, 0.8269, 0.2251], ["O", "4a", 0.0313, 0.9432, 0.5118], ["O", "4a", 0.0417, 0.4441, 0.5011], ["O", "4a", 0.1288, 0.096, 0.7925], ["O", "4a", 0.1295, 0.5704, 0.1958], ["O", "4a", 0.1608, 0.188, 0.6082], ["O", "4a", 0.1686, 0.6669, 0.3827], ["O", "4a", 0.1822, 0.0674, 0.1541], ["O", "4a", 0.185, 0.5907, 0.843], ["H", "4a", 0.1351, 0.378, 0.5237]]}}, "notes_on_the_results": {"notes": ["Through its 9 O, Ba1 shares faces with 1 Ba and 1 Ru, edges with 2 Ba and 4 Ru, and corners with 1 Ba and 5 Ru. Through its 10 O, Ba2 shares faces with 1 Ba and 2 Ru, edges with 2 Ba and 3 Ru, and corners with 3 Ba and 5 Ru. Through its 6 O, Ru1 shares faces with 2 Ba, edges with 2 Ba and 1 Ru, and corners with 2 Ba and 3 Ru (Ru–O–Ru 128 to 136°). Through its 6 O, Ru2 shares a face with 1 Ba, edges with 3 Ba and 1 Ru, and corners with 2 Ba and 3 Ru (Ru–O–Ru 128 to 136°). Through its 6 O, Ru3 shares edges with 2 Ba and 2 Ru, and corners with 6 Ba and 2 Ru (Ru–O–Ru 131 to 134°).", "The relaxed crystal is itself among the listed phases, one from the Materials Project, and the Materials Project or the COD lists a sample in its space group.", "The band gap is indirect, from a point near k = (0.39, 0.33, 0.11) to the zone-boundary point k = (0, 0.5, 0). Both edges of the gap belong to the minority spin. The least direct gap within one spin lies at the zone-boundary point k = (0, 0.5, 0). Here k is in the reciprocal axes of the conventional cell.", "Without a U, the gap in r²SCAN of a compound with moments on an open d shell can be several times too narrow."]}, "run_times": {"relaxation_and_ground_state": ["The learned potential PET-MAD, first guess at the structure, which DFT may not use (64 atoms): 16 s on 4 vCPUs (Intel Xeon).", "r²SCAN single point, 18 runs: from 23 s (64 atoms, 24 k-points, light settings) to 2.4 min (128 atoms, 12 k-points, spin-polarised, light settings) on 16 vCPUs (AMD EPYC), summing to 22 min.", "r²SCAN relaxation, 8 runs: from 92 s (64 atoms, 24 k-points, spin-polarised, 8 steps) to 5.4 min (64 atoms, 54 k-points, spin-polarised, 9 steps) on 16 vCPUs (AMD EPYC), summing to 22 min.", "r²SCAN single point (64 atoms, 54 k-points, spin-polarised): 5.0 min on 16 vCPUs (AMD EPYC).", "r²SCAN single point with band energies, 2 runs (64 atoms, 54 k-points, spin-polarised): 2.0 min (bands at 19 k-points) and 4.7 min (bands at 57 k-points) on 16 vCPUs (AMD EPYC).", "Together these used 15 vCPU-hours."]}}